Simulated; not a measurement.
{"formula": "CaI2", "space_group": "P-3m1", "property": "the formation energy and the cohesive energy", "method": {"name": "the RPA on formation and cohesion, starting from the crystal as relaxed in r²SCAN+rVV10", "program": "VASP 6.6.1", "as_run": ["VASP calculated the energy by the RPA, with exact exchange, on r²SCAN's orbitals, for the structure that r²SCAN+rVV10 relaxed, and moved no atom."], "by_quantity": ["formation energy, cohesive energy: RPA"], "in_general": "Exact exchange plus correlation in the random-phase approximation (RPA), on r²SCAN's orbitals, for the relaxed crystal, its elements and most free atoms, without vibrations. It takes metals and magnets. In our tests it missed 41 measured formation enthalpies by 0.05 eV per atom on average, and r²SCAN by 0.07. Twelve light insulators' cohesive energies were 0.1 to 0.4 eV per atom below the measurements in Goldzak et al. (2022). VASP gives the exchange and correlation energies. In a second check, our DFT code repeats them for the crystal and most elements, but no free atom. Our own scripts combine and extrapolate runs with several cutoffs, k-meshes, boxes and frozen cores.", "caveats": ["The error is judged from the changes with the k-mesh and from tests against a second program. The cohesive energy's error also has an allowance for the free atoms, which is largest, and partly a guess, for an open d shell. Both errors leave out the RPA's own error.", "The RPA's orbitals, r²SCAN's and not PBEsol's, were chosen here partly because they matched measured energies and volumes slightly better, in tests that may have included this crystal."]}, "notes": ["VASP calculated the energy by the RPA, with exact exchange, on r²SCAN's orbitals, for the structure that r²SCAN+rVV10 relaxed, and moved no atom.", "The error is judged from the changes with the k-mesh and from tests against a second program. The cohesive energy's error also has an allowance for the free atoms, which is largest, and partly a guess, for an open d shell. Both errors leave out the RPA's own error. Between two forms of one formula the elements cancel, which usually leaves an error of 0.01 to 0.025 eV per atom. The calculations went as far as 48 k-points for CaI₂."], "values": {"formation_energy_by_the_RPA_in_eV_per_atom": -1.87, "cohesive_energy_by_the_RPA_in_eV_per_atom": 3.17}, "structure": {"cell": {"a": 4.468, "c": 6.973}, "sites": [["Ca", "1a", 0, 0, 0], ["I", "2d", "1/3", "2/3", 0.2541]], "relaxed_in": "r²SCAN+rVV10", "starting_structure": "a calculated one from the Materials Project"}, "notes_on_the_results": {"notes": ["Formation energy by the RPA: −1.87 ± 0.03 eV per atom, from fcc Ca (space group Fm-3m) and solid I₂ (space group Cmce), whose energies were found beforehand. Solid Ca and I are as r²SCAN+rVV10 relaxed them.", "r²SCAN+rVV10 itself gives a formation energy of −1.849 eV per atom.", "Cohesive energy by the RPA: 3.17 ± 0.05 eV per atom, from free atoms, without zero-point motion. For comparison, it gives 1.56 for fcc Ca and 1.18 for solid I₂, in eV per atom.", "r²SCAN+rVV10 itself gives a cohesive energy of 3.56 eV per atom. On the same structure as the RPA, exact exchange alone gives 2.4 eV per atom. All of these leave out spin–orbit coupling, which lowers a free atom of I, whose shell is open. That alone would make a measured cohesive energy lower, by up to about 0.21 eV per atom."], "on_the_method": {"uncertainty_of_the_calculation": {"formation energy": "0.03 eV per atom", "cohesive energy": "0.05 eV per atom"}}}, "run_times": {"this_calculation": ["Choice of k-meshes: 1 s on 4 vCPUs (AMD EPYC).", "VASP, r²SCAN ground state, 7 runs (3 atoms): from 8 s (3×3×3 k-mesh) to 35 s (864 k-points) on 16 vCPUs, summing to 1.7 min.", "VASP, RPA@r²SCAN total energy with its ground state (3 atoms, 9 k-points, 400 eV cutoff, all bands, 267 eV response cutoff): 3.9 min on 16 vCPUs (AMD EPYC).", "VASP, EXX@r²SCAN energy with its ground state, 2 runs (3 atoms, 9 k-points): 17 to 25 s each on 16 vCPUs (AMD EPYC).", "VASP, RPA@r²SCAN total energy at reduced cutoffs with its ground state, 2 runs (3 atoms, 320 eV cutoff, bands to 220 eV, 150 eV response cutoff): 38 s (9 k-points) and 75 s (3×3×3 k-mesh) on 16 vCPUs (AMD EPYC).", "VASP, RPA@r²SCAN total energy at reduced cutoffs with its ground state (3 atoms, 48 k-points, 320 eV cutoff, bands to 220 eV, 150 eV response cutoff): 1.9 min on 32 vCPUs (Intel Xeon).", "Together these used 3.2 vCPU-hours."]}}